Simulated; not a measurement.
{"formula": "MgRh6SiAs3", "space_group": "P-6m2", "property": "relaxed structure and formation energy", "method": {"name": "r²SCAN", "program": "dft", "known_error": "On compounds other than oxides and halides in our tests, it missed measured formation enthalpies by 0.06 eV per atom and volumes by 1.6% on average. Its competing phases and elements may have used any of our builds. Put on one zero, their energies agreed within 0.13 meV per atom in nine of ten, but about one magnetic run in fifty ended in another state."}, "notes": ["A learned potential took the relaxation's first steps, and DFT finished it. No distortion of lower symmetry was looked for, except any that an order of spins or orbitals brings, so the crystal may be unstable against one.", "The hull is built from a list of measured and predicted phases of these elements, in the same method. Most of those were relaxed by a learned potential and then loosely by DFT, which in a few left the potential's cell as it was.", "In our tests the cohesive energies of 22 transition metals missed by 0.4 eV per atom on average, and a compound carries its elements' errors in proportion.", "The states at the Fermi level are averaged over about 0.1 eV.", "A label such as Rh1 counts that element's sites, in the structure's order.", "Our list of phases has no other structure of this formula, so none was compared."], "values": {"formation_energy_eV_per_atom": -0.679, "energy_above_hull_meV_per_atom": 0, "cohesive_energy_eV_per_atom": 5.01, "band_gap_eV": 0.0, "states_at_fermi_level_per_eV_per_atom": 0.43, "unenhanced_sommerfeld_coefficient_mJ_per_K2_per_mol_of_atoms": 1.01, "density_g_per_cm3": 9.11, "volume_Å3_per_atom": 14.83, "magnetic_order": "none", "dimensions_of_bonding": 3, "is_polar": false, "nearest_neighbours_Å": {"Rh–As": 2.41, "Rh–Si": 2.47, "Mg–As": 2.95}, "neighbours": {"Mg": "6 As at 2.95 Å and 6 Rh at 3.08 Å [MgAs₆ trigonal prism]", "Rh1": "1 Si at 2.50 Å, 4 As at 2.52 Å and 6 Rh (4 at 2.85 and 2 at 2.89 Å)", "Rh2": "2 As at 2.41 Å, 2 Si at 2.47 Å, 6 Rh (4 at 2.85 and 2 at 2.91 Å) and 2 Mg at 3.08 Å", "Si": "9 Rh (6 at 2.47 and 3 at 2.50 Å) [tricapped trigonal prism]", "As": "6 Rh (2 at 2.41 and 4 at 2.52 Å) and 2 Mg at 2.95 Å"}, "shortest_distances_of_other_pairs_Å": {"Mg–Mg": 3.62, "Si–Si": 3.62}, "lowest_mixture_of_other_formulas": [{"formula": "Mg4Rh7As6", "space_group": "Im-3m", "share_of_atoms": 0.386, "formation_energy_eV_per_atom": -0.699, "structure_is_from": "the Materials Project"}, {"formula": "Rh2As", "space_group": "Fm-3m", "share_of_atoms": 0.364, "formation_energy_eV_per_atom": -0.525, "structure_is_from": "the Materials Project"}, {"formula": "Rh3Si2", "space_group": "P-3m1", "share_of_atoms": 0.227, "formation_energy_eV_per_atom": -0.858, "structure_is_from": "the Materials Project"}, {"formula": "RhAs2", "space_group": "P2_1/c", "share_of_atoms": 0.023, "formation_energy_eV_per_atom": -0.568, "structure_is_from": "the Materials Project"}], "energy_above_that_mixture_meV_per_atom": -10}, "structure": {"cell": {"a": 7.218, "c": 3.615}, "sites": [["Mg", "1a", 0, 0, 0], ["Rh", "3j", 0.5334, 0.4666, 0], ["Rh", "3k", 0.199, 0.801, 0.5], ["Si", "1c", "1/3", "2/3", 0], ["As", "3k", 0.8136, 0.1864, 0.5]], "relaxed_in": "r²SCAN", "before_relaxation": {"source": "a calculated one, made by putting other elements into a structure from the Materials Project or the Crystallography Open Database and relaxing it with the learned potential PET-OMat", "space_group": "P-6m2", "cell": {"a": 7.279, "c": 3.628}, "sites": [["Mg", "1a", 0, 0, 0], ["Rh", "3j", 0.5327, 0.4673, 0], ["Rh", "3k", 0.1977, 0.8023, 0.5], ["Si", "1c", "1/3", "2/3", 0], ["As", "3k", 0.8124, 0.1876, 0.5]]}}, "notes_on_the_results": {"notes": ["Through its 6 As, Mg shares faces with 2 Mg, edges with 12 Rh, and corners with 12 Rh. Through its 4 As, Rh1 shares edges with 2 Mg and 4 Rh, and corners with 4 Mg and 12 Rh (Rh–As–Rh 71 to 134°). Through its 2 As, Rh2 shares edges with 2 Mg, and corners with 10 Rh (Rh–As–Rh 71 to 134°). That count leaves out Si.", "The formation energy is relative to hcp Mg, fcc Rh, diamond Si and black As (not its usual form).", "The relaxed crystal is itself among the listed phases, one built by analogy with a form of CaRh₆SiAs₃.", "No lower state came from starting with parallel spins."]}, "run_times": {"relaxation_and_ground_state": ["The learned potential PET-MAD, first guess at the structure, which DFT may not use (11 atoms): 13 s on 4 vCPUs (AMD EPYC).", "r²SCAN single point, 5 runs (11 atoms): from 16 s (250 k-points, light settings) to 30 s (686 k-points) on 4 vCPUs (AMD EPYC), summing to 1.9 min.", "r²SCAN relaxation (11 atoms, 250 k-points, 5 steps): 35 s on 4 vCPUs (AMD EPYC).", "r²SCAN single point with band energies (11 atoms, 396 k-points, bands at 132 k-points): 14 s on 16 vCPUs (AMD EPYC).", "Together these used 15 vCPU-minutes."]}}